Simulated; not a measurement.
{"formula": "Ag2GeS3", "space_group": "Cmc2_1", "property": "core-level shift in X-ray photoemission", "of": {"line": "Ag 3d", "reference": "silver, in space group 225"}, "method": {"name": "r²SCAN without spin–orbit coupling, with a core electron taken out of one atom in a supercell of 48 atoms, and the valence electrons relaxed (ΔSCF). Our own script subtracts the reference crystal's result", "program": "VASP 6.6.1, with our DFT code and pydefect 0.10.1 for a charged supercell's images", "known_error": "In our tests on 31 lines of mostly covalent crystals with a gap and no oxygen or halogen, it missed the measured shifts by 0.3 eV on average, usually too high, and by about 0.9 in diamond, AlN and ZnS, while in ionic oxides most shifts were about 1 eV too high."}, "notes": ["The hole leaves the supercell charged. The screening part includes a correction of +0.27 eV for its periodic images, with the electrons' permittivity of 6.8 to 7.6 that our DFT code gives in r²SCAN.", "Counted from the valence band's top, as the known error's measurements of such crystals are too, a shift tells as much of that top as of the atom's charge. Counted from the Fermi level, as most spectra are, the line would lie higher by up to that top's real distance from the conduction band. The top is r²SCAN's, whose error differs between kinds of state, so a small shift between two crystals with unlike tops may be the functional's.", "A positive shift is a higher binding energy than the reference's. The initial-state part is from the level's depth in the ground state, and the screening part is positive where the hole is screened less well than in the reference. Satellites, vibrations and surfaces are left out.", "The level's depth is from the crystal's own cell, and the screening part from two runs of the supercell with the same settings, with the hole and without. There the hole's atom is a species of its own, and the others may have softer PAW files.", "The reference was calculated at its measured structure.", "The remaining notes are on the crystal's structure and ground state.", "r²SCAN puts Cu's and Ag's filled d levels too high, so such a compound's gap is typically 0.6 to 1.1 eV too narrow, and can close."], "caution": "The crystal's structure or ground state is in some doubt; see the notes after the results.", "structure": {"cell": {"a": 11.814, "b": 7.04, "c": 6.451}, "sites": [["Ag", "8b", 0.1549, 0.1475, 0], ["Ge", "4a", 0, 0.3407, 0.4713], ["S", "4a", 0, 0.3592, 0.8348], ["S", "8b", 0.1565, 0.1956, 0.3889]], "relaxed_in": "r²SCAN", "starting_structure": "a calculated one from the Materials Project"}, "values": {"binding_energy_from_the_valence_band_top_eV": 367.38, "binding_energy_shift_eV": -0.92, "initial_state_part_eV": -1.79, "screening_part_eV": 0.87, "counted_from": "the valence band's top", "reference_counted_from": "the Fermi level"}, "ground_state": {"method": "r²SCAN", "program": "our DFT code", "energy_above_hull_meV_per_atom": 5, "magnetic_order": "none"}, "notes_on_the_results": {"notes": ["The remaining notes are on the crystal's structure and ground state.", "The crystal lies 5 meV per atom above another structure of this formula, one from our own calculations in space group Cc."]}, "run_times": {"this_property": ["Our DFT code, r²SCAN DFPT permittivity and Born charges with their ground state (12 atoms, 120 k-points, further k-points of its own for the field's response): 94 s on 16 vCPUs (AMD EPYC).", "pydefect, image-charge correction: 2 s on 4 vCPUs (AMD EPYC).", "Its runs, timed or not, include those on its reference."]}}